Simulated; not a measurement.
{"formula": "Sc4Se3S", "space_group": "Cmmm", "property": "band gap", "method": {"name": "HSE06, without phonons or spin–orbit coupling", "program": "dft", "known_error": "In our tests HSE06 closed several narrow gaps, of up to 0.3 eV, and an optical one of 0.75 eV. A zero can also be false where the real crystal has a lower symmetry."}, "notes": ["The calculation keeps the crystal's symmetry, so it could miss a gap that needs orbitals or charges to order, or atoms to pair."], "structure": {"cell": {"a": 7.668, "b": 10.813, "c": 3.807}, "sites": [["Sc", "4g", 0.2251, 0, 0], ["Sc", "4j", 0, 0.2347, 0.5], ["Se", "2c", 0.5, 0, 0.5], ["Se", "4e", 0.25, 0.25, 0], ["S", "2d", 0, 0, 0.5]], "relaxed_in": "r²SCAN", "starting_structure": "a calculated one from the Alexandria database"}, "values": {"band_gap_eV": 0.0}, "ground_state": {"method": "r²SCAN", "program": "dft", "energy_above_hull_meV_per_atom": 36, "band_gap_eV": 0.0, "magnetic_order": "none"}, "run_times": {"this_property": ["HSE06 single point with band energies (8 atoms, 96 k-points, bands at 10 k-points): 2.3 min on 16 vCPUs (AMD EPYC)."]}}